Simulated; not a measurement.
{"what": "The passage of one Cl₂ molecule from the gas through monolayer 1H-MoS₂ with a vacancy of one Mo and all its six S neighbours.", "series": ["Gases through monolayer 1H-MoS₂ with a vacancy of one Mo and all its six S neighbours (the gas changes)", "Cl₂ through openings in monolayer 1H-MoS₂ (the opening changes)", "Cl₂ through sheets with a vacancy of one metal and all its six chalcogen neighbours (the sheet changes)"], "method": "Plane-wave PAW DFT in VASP 6.6.1, with Gaussian smearing of 0.01 eV, and a correction of the energy for the cell's dipole. Structures, and every value that names no other method, are from r²SCAN+rVV10 on Γ alone, at its own lattice constant. Structures, paths and vibrations are on quicker settings (450 eV, coarser grids and softer datasets), and the values under energies are single points at 500 eV. At each minimum and top the next lower total moment was tried too. So was the next higher, if the free guest and the empty sheet have that much, if moments were opposed, or if the gap for turning a spin was under 1.2 eV. Where a low-lying state had two or more unpaired electrons on separate atoms, one start with those opposed was tried as well. The values of HSE06+D3(BJ), rev-vdW-DF2, RPBE+D3(0) are single points at those structures, from r²SCAN+rVV10's lowest spin state and any of another total within 0.4 eV, and not their own minima or saddles. D3 is added by the library dftd3, with no three-body term. Each value under energies includes the change that r²SCAN+rVV10 gave on a shifted 2×2 k-mesh. The periodic cell is neutral, with one guest, and the sheet free-standing, with no substrate or field. Spin is collinear, with no spin–orbit coupling. Energies are static, with no zero-point or thermal terms, except where they say so.", "search": "The learned potential PET-MAD-S 1.6 proposed the structures. It relaxed the gas from 36 random places and turns within the sheet, each at a fixed height and within 3.4 Å of the defect's middle, and from ten above it. From 0 of the lowest of those in which the gas and the sheet stayed whole, it pulled the gas out to both sides, which gave no whole way through. For its well, r²SCAN+rVV10 also relaxed the gas from just over that middle, in two turns. Minima were relaxed in r²SCAN+rVV10 with every atom free and the cell fixed. No way was tried on which the gas comes out in pieces or changes atoms with the sheet, and reactions weren't searched for, so a lower route or minimum may exist.", "lab_check": "This kind missed four of its five marks against measurements, in r²SCAN+rVV10, one of them only for want of two rates. The barriers out of bilayer silica's cage for Ar, Kr and Xe are 1% under, 11% over and 22% over those that we infer from release temperatures on Ru (Zhong et al., Adv. Funct. Mater. 29, 1806583), so their rise from Ar to Xe is 57% too steep. Ten wells on graphene are 19% deeper in all than values scaled from graphite's, and neon's twice as deep. Three wells' heights are within 4%. Of twelve measured limits on rates through perfect sheets, ten are met, and for two we have no rate. We found no measured barrier for a known vacancy, boundary or hole, so those are unchecked.", "known_errors": "The search can miss a lower path or minimum. Eight random cases were searched again, harder and from another seed: seven gave the same within 2 meV, and one a top 16% higher. In cells 1.8 times as large, three cases on graphene and h-BN had tops and wells within 7%. The other functionals are at the main one's lattice constant, so part of their spread is strain. In graphene and h-BN, RPBE gains about 0.8 eV for each Å by which the sheet's bonds lengthen in all, which can be most of a low barrier, and rev-vdW-DF2 a third of that. On the chalcogenides that turns the relaxations' noise into up to 0.01 eV, or all of helium's well. ", "definitions": "Energies count from the free, relaxed gas and the empty sheet, unless they say otherwise. The path runs from above the sheet to below it. A height is that of the gas's centre of mass over the sheet's middle plane, as that lies about the opening. A well is a minimum in which the gas is whole, and none of its atoms lies within 1.2 times their covalent radii's sum of one of the sheet's. A minimum that fails that test counts as bonded, but for a noble gas's. The energy that is simply called the well's is that of the lowest before the path's first hump, or where the faces are alike, of any deeper one after its last, whose mirror image would come first. One within the opening is any between the first and last humps, and can lie outside the sheet. The contacts are the shortest, and the tightest for the atoms' covalent radii, and needn't be whole shells. An element's widening is the mean move, away from the gas and within the sheet's plane, of its atom that is nearest to the gas and any up to 0.3 Å further. A tilt is the angle of the molecule's axis from the upward normal.", "doubts": ["Some of these results are doubtful; see the notes after them."], "empty_sheet": {"cell": "Mo26S48", "lattice_constant_A": 3.176, "faces_are_alike": true, "widest_straight_channel_radius_to_the_nuclei_A": 3.09, "cell_moment_muB": {"r²SCAN+rVV10": 6.0, "HSE06+D3(BJ)": 6.0, "rev-vdW-DF2": 6.0, "RPBE+D3(0)": 6.0}, "largest_opposed_moments_in_the_atoms'_spheres_muB": {"HSE06+D3(BJ)": [1.12, -0.21]}, "gap_between_the_cells_levels_at_Γ_eV": {"r²SCAN+rVV10": 0.27, "HSE06+D3(BJ)": 0.69}, "about": "It was relaxed from the lowest form that an earlier search, in our DFT code, had found from starts near the plain cut. One whose atoms have hopped to other sites could be lower.", "largest_move_as_the_opening_relaxed_A": 0.31}, "free_gas": {"bonds_A": ["Cl–Cl 1.980"], "moment_muB": 0}, "outcome": "There is no barrier to give, as the learned potential found no way on which the gas came through whole and left the sheet's atoms in their places. DFT didn't test that. The search met a minimum in which the gas has broken, 6.63 eV under the free gas in r²SCAN+rVV10, which includes any change in the sheet's own form. The barrier to that wasn't calculated.", "energies": {"bonded_minimum_over_the_free_gas_eV": {"r²SCAN+rVV10": -6.63, "HSE06+D3(BJ)": -7.1, "rev-vdW-DF2": -6.56, "RPBE+D3(0)": -6.09}}, "bonded_minimum": {"height_A": 0.0, "from_the_axis_A": 0.75, "tilt_degrees": 43, "own_bonds_A": ["Cl–Cl 3.436"], "closest_contacts_A": ["Cl to Mo 2.38", "Cl to Mo 2.38", "Cl to Mo 2.38", "Cl to Mo 2.38"], "bader_charge_e": -1.1, "largest_move_of_a_sheet_atom_A": 0.3, "cell_moment_muB": {"r²SCAN+rVV10": 2.0, "HSE06+D3(BJ)": 2.0, "rev-vdW-DF2": 0.0, "RPBE+D3(0)": 0.0}, "largest_opposed_moments_in_the_atoms'_spheres_muB": {"HSE06+D3(BJ)": [0.77, -0.32], "rev-vdW-DF2": [0.15, -0.19], "RPBE+D3(0)": [0.16, -0.23]}, "gap_between_the_cells_levels_at_Γ_eV": {"r²SCAN+rVV10": 0.33, "HSE06+D3(BJ)": 0.82}}, "structures": {"about": "Cartesian positions in Å, from r²SCAN+rVV10, of the guest and then of 24 of the sheet's atoms about its way.", "cell": [[14.29, 8.25, 0.0], [-14.29, 8.25, 0.0], [0.0, 0.0, 17.0]], "empty": ["Mo 3.09 -0.19 0.00", "S 4.69 -0.92 1.57", "S 4.69 -0.92 -1.57", "Mo -4.65 2.69 0.00", "S -2.93 1.67 1.52", "S -2.93 1.67 -1.52", "Mo -1.40 2.75 0.00", "S -1.55 4.52 1.56", "S -1.55 4.52 -1.56", "Mo 1.40 2.75 0.00", "S 2.93 1.67 1.52", "S 2.93 1.67 -1.52", "Mo 0.00 5.49 0.00", "S 1.55 4.52 1.56", "S 1.55 4.52 -1.56", "Mo 4.65 2.69 0.00", "Mo -1.74 -2.59 0.00", "S 0.00 -3.36 1.51", "S 0.00 -3.36 -1.51", "Mo 1.74 -2.59 0.00", "S 3.16 -3.60 -1.58", "S -4.69 -0.92 1.57", "S -4.69 -0.92 -1.57", "Mo -3.09 -0.19 0.00"], "bonded_minimum": ["Cl 0.07 1.38 -1.27", "Cl 1.23 -0.63 1.26", "Mo 3.18 0.03 0.07", "S 4.73 -0.87 1.61", "S 4.70 -0.92 -1.52", "Mo -4.72 2.70 0.00", "S -2.99 1.67 1.50", "S -3.13 1.67 -1.56", "Mo -1.53 2.68 -0.08", "S -1.54 4.47 1.51", "S -1.60 4.49 -1.60", "Mo 1.62 2.74 -0.07", "S 3.13 1.90 1.57", "S 3.21 1.76 -1.57", "Mo 0.00 5.44 -0.05", "S 1.56 4.53 1.52", "S 1.61 4.54 -1.61", "Mo 4.77 2.76 0.00", "Mo -1.73 -2.61 0.03", "S -0.11 -3.54 1.56", "S -0.04 -3.42 -1.50", "Mo 1.56 -2.67 0.08", "S 3.10 -3.57 -1.51", "S -4.70 -0.92 1.56", "S -4.73 -0.94 -1.58", "Mo -3.12 -0.19 -0.03"]}, "notes_on_the_results": {"doubts": ["2 of the proposed minima didn't relax in DFT, and could be lower."]}, "run_times": ["r²SCAN+rVV10 relaxations of the perfect sheet's unit in VASP, at eight lattice constants (3 atoms): 1,317 s on 8 vCPUs (AMD EPYC).", "r²SCAN+rVV10 relaxation in VASP, with any trials of other spin states, 5 runs (74 to 76 atoms): 7,431 to 27,001 s each on 32 vCPUs (AMD EPYC, Intel Xeon).", "r²SCAN+rVV10 relaxation in VASP, with any trials of other spin states (2 atoms): 203 s on 8 vCPUs (Intel Xeon).", "a search for resting places and paths, by the learned potential PET-MAD-S 1.6 (76 atoms): 253 s on 8 vCPUs (Intel Xeon).", "single points in VASP, with any trials of other spin states, by r²SCAN+rVV10, rev-vdW-DF2, RPBE+D3(0), 2 runs (74 to 76 atoms): 16,870 to 23,780 s each on 16 vCPUs (AMD EPYC).", "single points in VASP, with any trials of other spin states, by r²SCAN+rVV10, HSE06+D3(BJ), 2 runs (74 to 76 atoms): 28,089 to 31,167 s each on 32 vCPUs (AMD EPYC).", "the guest's vibrations by finite differences, in r²SCAN+rVV10, in VASP (2 atoms): 453 s on 8 vCPUs (AMD EPYC).", "single points in VASP, with any trials of other spin states, by r²SCAN+rVV10, rev-vdW-DF2, RPBE+D3(0) (2 atoms): 287 s on 8 vCPUs (Intel Xeon).", "single points in VASP, with any trials of other spin states, by r²SCAN+rVV10, HSE06+D3(BJ) (2 atoms): 197 s on 8 vCPUs (AMD EPYC).", "single points in VASP, with any trials of other spin states, by r²SCAN+rVV10 (2 atoms): 56 s on 8 vCPUs (AMD EPYC)."]}